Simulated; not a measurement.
{"material": "an amorphous solid of 72.2% SiO₂, 27.8% Na₂O by moles", "nominal_atomic_percent": {"Na": 18.53, "O": 57.4, "Si": 24.07}, "how_its_cells_were_made": "The learned potential PET-MAD-S 1.6 cooled 6 melts of about 98 atoms (starting temperature 3600 to 4200 K) at 79 to 93 K/ps, with its pressure corrected to DFT's, to 45% of their starting temperature, and then to 300 K in a few ps. VASP, in r²SCAN+rVV10 without spin, then relaxed each glass's atoms and volume at 0 K. Springs kept the hot anions from pairing. So fast a quench leaves more disorder than a real glass has, and the composition may really crystallise or unmix.", "cell": "Number 3 of 6. One cell's values scatter about the glass's.", "atoms_in_the_cell": {"Na": 18, "O": 57, "Si": 24}, "structure": {"method": "A learned potential's quench, last relaxed in r²SCAN+rVV10 by our DFT code.", "cubic_cell_side_angstrom": 11.369, "positions_angstrom": {"Na": [[3.88, 3.85, 4.29], [4.28, 0.68, 3.91], [8.61, 0.48, 3.06], [4.73, 6.47, 9.52], [4.52, 10.68, 11.35], [7.46, 7.68, 1.49], [2.67, 9.66, 3.2], [8.73, 4.03, 7.89], [5.91, 5.5, 6.89], [1.87, 7.49, 10.89], [8.76, 4.52, 1.98], [9.25, 8.35, 3.64], [8.13, 10.16, 0.65], [2.58, 6.86, 7.28], [6.53, 8.88, 5.24], [6.37, 1.89, 1.54], [0.75, 10.02, 5.49], [4.12, 7.5, 3.9]], "O": [[9.02, 6.43, 0.05], [8.36, 0.93, 0.76], [5.93, 6.73, 4.95], [7.32, 5.3, 9.71], [1.66, 3.17, 0.94], [8.68, 2.21, 5.32], [1.96, 7.97, 4.97], [1.27, 5.51, 5.69], [1.75, 3.54, 7.31], [11.14, 1.19, 5.3], [5.23, 0.73, 9.7], [6.27, 9.97, 8.74], [3.24, 7.93, 1.82], [4.01, 4.34, 0.92], [10.45, 2.64, 0.61], [3.84, 1.9, 0.11], [7.73, 0.75, 8.78], [5.71, 3.25, 10.09], [8.02, 8.8, 7.19], [7.82, 2.72, 2.94], [9.64, 8.64, 1.35], [0.14, 6.68, 1.07], [11.12, 6.73, 3.75], [1.96, 0.24, 4.25], [1.87, 5.85, 3.15], [4.88, 9.65, 3.86], [7.32, 4.5, 4.89], [1.05, 6.66, 8.85], [9.77, 10.61, 7.99], [9.9, 9.58, 5.47], [10.77, 8.04, 10.33], [5.42, 0.05, 1.98], [0.28, 1.82, 2.8], [4.16, 2.87, 6.47], [6.1, 2.18, 4.96], [9.64, 6.2, 8.86], [3.56, 2.42, 2.71], [11.13, 4.4, 2.32], [9.98, 1.0, 10.01], [1.56, 3.0, 4.76], [5.65, 8.98, 1.28], [6.66, 3.27, 7.39], [3.86, 5.1, 7.92], [9.83, 1.84, 7.59], [8.4, 3.08, 10.52], [10.64, 8.25, 7.63], [3.98, 8.33, 10.66], [7.72, 7.94, 9.69], [5.68, 0.74, 7.11], [5.81, 7.49, 7.87], [3.44, 2.61, 8.98], [10.75, 3.69, 6.09], [5.52, 5.09, 2.99], [7.43, 9.83, 2.99], [6.71, 4.35, 0.77], [7.92, 6.34, 3.08], [5.36, 6.55, 0.69]], "Si": [[7.48, 2.94, 4.45], [6.25, 0.19, 8.53], [10.97, 7.25, 8.86], [6.75, 5.78, 3.99], [3.25, 2.92, 1.28], [9.58, 9.31, 6.98], [6.88, 8.51, 8.34], [5.86, 10.03, 2.63], [7.05, 3.95, 10.59], [9.26, 1.83, 11.23], [1.03, 1.51, 4.24], [5.36, 5.1, 1.39], [8.42, 6.5, 9.9], [0.38, 5.89, 2.46], [0.98, 3.94, 5.97], [0.24, 2.96, 1.66], [1.24, 6.65, 4.51], [4.53, 2.15, 10.04], [9.34, 0.66, 8.58], [10.24, 7.55, 0.42], [5.73, 2.31, 6.57], [10.1, 2.18, 6.03], [3.34, 3.63, 7.71], [4.43, 7.98, 0.78]]}}, "density": {"method": "The volume that VASP's r²SCAN+rVV10 gave after the learned potential's quench.", "known_error": "It was 4% from the measured density (root mean square) in 45 oxide glasses and dense films.", "g_per_cm3": 2.26}, "thermal_conductivity": {"method": "Calculated by the harmonic theory of Allen and Feldman, in r²SCAN+rVV10 without spin, by our plane-wave PAW DFT code. That relaxed the cell's atoms again at its volume, to 0.003 eV/Å, and found its force constants by perturbation theory, at 500 eV and Γ. They were interpolated to 4×4×4 wavevectors, with the long-ranged forces of the Born charges. A mode's diffusivity sums its couplings to the others by the heat flux, and we gave that sum's delta function a Gaussian's standard deviation of 1.2 meV, which is four spacings of the lower half of the modes. The modes have Bose–Einstein statistics, and the structure is frozen at every temperature. Anharmonicity, the long free paths of sound waves, any electrons' heat and a film's interfaces are left out.", "known_error": "It usually reads low, and it failed its check on films. For about 55 bulk oxide glasses at room temperature, it gave a median 0.8 of the measured value, and 0.65 to 1.1 for eight in ten. About a quarter of those were measured as diffusivities, which we multiplied by our own heat capacities. For 19 oxide and nitride films the median was 0.8 too, but that range was 0.5 to 1.6, and it predicted the changes between one laboratory's films no better than assuming none. In–Zn and In–Ga–Zn oxides read 0.45 to 0.75, and no oxide of Hf or Zr could be checked. Other temperatures are nearly unchecked, and the cold values can be much lower still, as Si₃N₄'s was at 100 K.", "at_300_k_w_per_m_k": 0.717, "along_x_y_and_z_at_300_k_w_per_m_k": [0.7, 0.729, 0.722], "by_temperature_w_per_m_k": {"100 K": 0.404, "150 K": 0.534, "200 K": 0.618, "250 K": 0.675, "300 K": 0.717, "400 K": 0.773, "500 K": 0.809, "600 K": 0.832}}, "dielectric_response": {"method": "Perturbation theory in r²SCAN+rVV10 by our DFT code, on a shifted 2×2×2 mesh, with the ions' part from the harmonic modes at Γ. One soft mode can dominate that part in a cell.", "known_error": "These weren't themselves checked against measurements. In 356 oxide cells both constants were a median 2% above those of a method in VASP, whose static constant erred by about 25% against measured oxides. That one was 1.6 to 1.8 times too high for five of nine films with much La or Zr, and only 0.4 to 0.6 of the four highest measured constants, those of Nb₂O₅, SrTa₂O₆, LaLuO₃ and a bismuth borate.", "electronic_dielectric_constant": 2.15, "static_dielectric_constant": 5.31, "mean_born_charges_e": {"Na": 1.04, "O": -1.57, "Si": 2.95}}, "run_times": ["r²SCAN+rVV10 relaxation, perturbation theory with a field and Allen–Feldman sums in our DFT code (99 atoms): 507 s on 16 vCPUs (AMD EPYC)."]}